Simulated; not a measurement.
{"formula": "BaBiO2Cl", "space_group": "Cmcm", "property": "dielectric response", "method": {"name": "r²SCAN perturbation theory, at 0 K", "program": "dft", "known_error": "In our tests of r²SCAN on salts of Pb or Bi, without spin–orbit coupling, the static permittivity was typically 17% from the measured one and up to 68% (12 crystals), and no electronic permittivity under 10 was compared with a measurement."}, "notes": ["The indices and the reflectance, at normal incidence, hold well below the gap and above the vibrations, and the polarisability is by Clausius and Mossotti's relation. A single permittivity is a mean over directions, and the single index and the reflectance follow from the mean electronic permittivity. The principal indices are listed lowest first, and the birefringence is their spread.", "Tensors have x along a and y in the plane of a and b, and a Born tensor is that of the atom at its site's listed position, with a row for each direction of the field.", "The listed frequencies are harmonic, at Γ and transverse, with each degenerate set given once. Stability away from Γ wasn't calculated.", "The remaining notes are on the crystal's structure and ground state.", "With spin–orbit coupling a gap in r²SCAN is usually too narrow, so it needn't be nearer the real one than the gap without."], "caution": "Some of these results are doubtful; see the notes after them.", "values": {"static_permittivity": 12.1, "electronic_permittivity": 3.86, "ionic_permittivity": 8.29, "refractive_index": 1.97, "principal_refractive_indices": [1.894, 1.937, 2.062], "birefringence": 0.168, "reflectance_below_the_gap": 0.106, "electronic_polarisability_Å3_per_formula_unit": 12.9, "static_permittivity_tensor": [[12.2, 0, 0], [0, 9.44, 0], [0, 0, 14.8]], "electronic_permittivity_tensor": [[3.75, 0, 0], [0, 3.59, 0], [0, 0, 4.25]], "born_charges_e": [{"site": "Ba", "mean": 2.79, "tensor": [[3.18, 0, 0], [0, 2.62, 0], [0, 0, 2.56]]}, {"site": "Bi", "mean": 3.37, "tensor": [[2.92, 0, 0], [0, 2.24, 0], [0, 0, 4.96]]}, {"site": "O", "mean": -2.34, "tensor": [[-2.33, 0, 0], [0, -1.7, 0.24], [0, 0.97, -2.99]]}, {"site": "Cl", "mean": -1.48, "tensor": [[-1.44, 0, 0], [0, -1.46, 0], [0, 0, -1.54]]}], "infrared_active_frequencies_cm-1": [78, 87, 105, 108, 120, 133, 228, 303, 373, 389, 563], "permittivity_that_each_adds": [0.13, 1.35, 0.75, 0.91, 1.14, 0.72, 0.17, 2.09, 0.74, 0.22, 0.07], "other_optical_frequencies_cm-1": [80, 92, 93, 97, 111, 115, 136, 163, 175, 177, 252, 326, 405, 434, 478, 535], "highest_polar_longitudinal_frequency_cm-1": 583}, "structure": {"cell": {"a": 5.919, "b": 13.066, "c": 5.712}, "sites": [["Ba", "4c", 0, 0.1186, 0.25], ["Bi", "4c", 0, 0.4244, 0.25], ["O", "8e", 0.2743, 0, 0], ["Cl", "4c", 0, 0.7535, 0.25]], "relaxed_in": "r²SCAN", "starting_structure": "a calculated one from the Materials Project"}, "ground_state": {"method": "r²SCAN", "program": "dft", "energy_above_hull_meV_per_atom": 0, "magnetic_order": "none"}, "notes_on_the_results": {"notes": ["The k-mesh may be coarse for the vibrations. It wasn't refined further, since a small error in their forces would change the static permittivity by under 4%.", "Of the 8.29 that the ions add to the mean permittivity, 2.09 comes from the vibration at 303 cm⁻¹ (kinetic energy 93% O), 1.35 from that at 87 cm⁻¹ (91% Cl) and 1.14 from that at 120 cm⁻¹ (78% Cl and 20% Ba). The lowest vibration that adds 0.1 or more is at 78 cm⁻¹ (43% Bi, 42% Ba and 13% Cl), and adds 0.13. The polar vibrations' mean frequency, weighted by what each adds and taken over inverse squares, is 129 cm⁻¹.", "The lowest optical vibration's kinetic energy is 43% Bi, 42% Ba and 13% Cl, and the highest one's 96% O.", "The structure's symmetry forbids piezoelectricity.", "The remaining notes are on the crystal's structure and ground state.", "Without spin–orbit coupling, a wide gap in r²SCAN of an oxide of Bi is typically within about 10% of the measured edge of absorption."]}, "run_times": {"this_property": ["r²SCAN DFPT Γ-point phonons, permittivity and Born charges with their ground state (10 atoms, 48 k-points, further k-points of its own for the field's response): 24 s on 16 vCPUs (AMD EPYC)."]}}